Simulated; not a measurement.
{"formula": "MgSnP2O7", "space_group": "P-1", "property": "elastic stiffness", "method": {"name": "r²SCAN, from the stresses under strains of about 1% with the atoms relaxed, at 0 K", "program": "dft", "known_error": "In our tests of r²SCAN on semiconductors and insulators without moments, the bulk modulus was typically 6% from the measured one (167 crystals), and the shear modulus 4%, mostly too high (57)."}, "notes": ["The constants are the independent ones, in Voigt's notation, with x along a and y in the plane of a and b.", "The first three moduli are a polycrystal's, as Hill's means of Reuss's and Voigt's bounds, and they give the sound speeds and the Debye temperature. The hydrostatic bulk modulus is a single crystal's, in the limit of zero pressure. The minimum conductivity is Cahill's estimate of what vibrations alone would carry in the same solid fully disordered, at high temperature, and isn't the crystal's.", "An elastically stable crystal can still have unstable vibrations.", "The values leave out spin–orbit coupling.", "The remaining notes are on the crystal's structure and ground state.", "The gap in r²SCAN is typically 20 to 30% too narrow, by our tests."], "caution": "Some of these results are doubtful; see the notes after them.", "structure": {"cell": {"a": 6.602, "b": 6.859, "c": 7.032, "alpha": 76.25, "beta": 64.01, "gamma": 82.27}, "sites": [["Mg", "2i", 0.1799, 0.1733, 0.3979], ["Sn", "2i", 0.383, 0.2878, 0.7761], ["P", "2i", 0.1521, 0.6463, 0.1912], ["P", "2i", 0.2842, 0.8139, 0.7167], ["O", "2i", 0.0876, 0.3315, 0.6399], ["O", "2i", 0.1106, 0.9188, 0.6328], ["O", "2i", 0.1333, 0.7136, 0.9604], ["O", "2i", 0.2467, 0.4332, 0.1937], ["O", "2i", 0.2978, 0.7959, 0.1969], ["O", "2i", 0.4148, 0.6494, 0.5914], ["O", "2i", 0.4548, 0.9454, 0.7155]], "relaxed_in": "r²SCAN", "starting_structure": "a calculated one from the Materials Project"}, "values": {"bulk_modulus_GPa": 58.0, "shear_modulus_GPa": 37.1, "young_modulus_GPa": 91.8, "poisson_ratio": 0.24, "elastically_stable": true, "elastic_constants_GPa": {"C11": 141, "C12": 15.5, "C13": 22.7, "C22": 106, "C23": 38.4, "C33": 177, "C44": 44.0, "C55": 36.5, "C66": 19.3, "C14": -5.8, "C15": 13.3, "C16": -11.0, "C24": -13.2, "C25": -0.5, "C26": -15.1, "C34": -19.4, "C35": 10.8, "C36": -5.9, "C45": -5.8, "C46": 6.4, "C56": -6.6}, "density_g_per_cm3": 3.79, "hydrostatic_bulk_modulus_GPa": 51.8, "bulk_modulus_bounds_GPa": [51.8, 64.1], "shear_modulus_bounds_GPa": [31.2, 43.1], "universal_anisotropy_index": 2.1, "bulk_over_shear_modulus": 1.56, "young_moduli_along_x_y_z_GPa": [131, 84.7, 154], "linear_compressibilities_along_x_y_z_per_TPa": [6.53, 9.13, 3.63], "longitudinal_sound_speed_km_per_s": 5.33, "transverse_sound_speed_km_per_s": 3.13, "mean_sound_speed_km_per_s": 3.47, "debye_temperature_K": 444, "minimum_lattice_thermal_conductivity_W_per_m_K": 1.2}, "ground_state": {"method": "r²SCAN", "program": "dft", "energy_above_hull_meV_per_atom": 67, "magnetic_order": "none"}, "notes_on_the_results": {"notes": ["The crystal is so anisotropic that its polycrystal's shear modulus, and what follows from that, is only a rough guide.", "The remaining notes are on the crystal's structure and ground state.", "Another structure of this formula, one from the Materials Project in space group P2_1/c, lies 30 meV per atom below the crystal."]}, "run_times": {"this_property": ["r²SCAN relaxation in a fixed cell for the elastic constants, 13 runs (22 atoms, 72 k-points): from 14 s (6 steps) to 50 s (7 steps) on 16 vCPUs, summing to 6.2 min."]}}